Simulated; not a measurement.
{"formula": "CaS", "space_group": "Fm-3m", "property": "the optical frequencies, with the atoms that move in each", "method": {"name": "lattice dynamics at Γ, starting from the crystal as relaxed in r²SCAN+D3", "program": "our DFT code", "run_in": "r²SCAN+D3", "as_run": ["Our DFT code calculated the vibrations at Γ by perturbation theory in r²SCAN+D3, for the relaxed crystal."], "in_general": "The harmonic frequencies at the zone centre of the primitive cell are calculated in the ground state's own method and magnetic order, for a metal or an insulator. They leave out the longitudinal shift, anharmonicity and the rest of the zone, so they can't show that a crystal is stable. Against 15 or more crystals' measurements, r²SCAN's and HSE06's highest frequency was typically 2 or 3% off, more if soft. Our DFT code gives the force constants, or VASP the forces on displaced atoms, from which our own scripts take them. The scripts impose the crystal's symmetry and the acoustic sum rule, and find the modes."}, "notes": ["Our DFT code calculated the vibrations at Γ by perturbation theory in r²SCAN+D3, for the relaxed crystal."], "structure": {"cell": {"a": 5.661}, "sites": [["Ca", "4a", 0, 0, 0], ["S", "4b", 0.5, 0.5, 0.5]], "relaxed_in": "r²SCAN+D3", "starting_structure": "a measured one from the Crystallography Open Database"}, "values": {"lowest_optical_vibration_at_Γ_in_cm⁻¹": 237, "highest_vibration_at_Γ_without_the_longitudinal_shift_in_cm⁻¹": 237}, "notes_on_the_results": {"notes": ["Optical vibrations at Γ in cm⁻¹: 237 (×3). Its kinetic energy is 56% S and 44% Ca. In a polar crystal these are the transverse frequencies.", "Each element's frequency in cm⁻¹, if one of its atoms moved in every primitive cell, all in step, with the other atoms held, as a root mean square over sites and directions: Ca 158 and S 177. The root mean square of all the frequencies at Γ, with the three acoustic ones as zero, is 168 cm⁻¹."]}, "run_times": {"this_calculation": ["Our DFT code, r²SCAN+D3 DFPT Γ-point phonons with their ground state (2 atoms, 6×6×6 k-mesh): 6 s on 4 vCPUs (Intel Xeon)."]}}